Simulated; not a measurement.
{"material": "Cu(111) on V-ended V₃Si(111) (A15 structure)", "family": "metal films on silicides and a germanide", "design": {"metal": "Cu(111)", "substrate": "V3Si(111):V"}, "interface": "Cu(111) on V-ended V₃Si(111) (A15 structure)", "metal_structure": "fcc", "model": "A clean film on a clean face, at 0 K. It is strained to a common cell with at least six of its atoms to a layer, and never to a smaller one or a multiple of that, even where the two lattices match, so it usually meets the face at many different sites. The work of adhesion is the work to part them, or twice the metal's surface energy if that is less. The contact angle follows from it by the Young–Dupré equation.", "method": "r²SCAN+rVV10 with PAW at 450 eV, in the DFT code. The learned potential PET-MAD searched for the face's reconstruction and the film's placing, and DFT relaxed the lowest that it found, with the ceramic's lower half held and the film's outer layers rigid. There is no dipole correction. Each material's crystal and surface energy, and an insulator's band edges, were calculated once beforehand, and aren't among this design's timed runs.", "check_against_measurements": {"summary": "No measurement of wetting was found for these crystals, so the values are unchecked. On insulating oxides and halides, the same method's changes were 0.73 J/m² off, against 0.84 for predicting none.", "properties": {}}, "warnings": ["This face's ending names its highest atoms, or an ionic crystal's highest cation, which needn't make up its whole outer plane."], "caution": "Some of these results are doubtful; see the notes after them.", "work_of_adhesion_J_per_m2": 3.42, "work_to_part_J_per_m2": 3.42, "work_to_part_before_sides_relax_J_per_m2": 3.91, "work_to_part_by_PET_MAD_J_per_m2": 3.02, "given_back_as_sides_relax_J_per_m2": {"film": 0.42, "ceramic": 0.07}, "contact_angle_degrees": 32, "metal_surface_energy_J_per_m2": 1.85, "ceramic_surface_energy_mean_of_both_faces_J_per_m2": 2.97, "first_layer_above_highest_ceramic_atom_angstrom": 1.9, "first_layer_to_nearest_ceramic_atom": {"Cu–V": {"least_angstrom": 2.47, "mean_angstrom": 2.52, "film_atoms": 7, "film_atoms_near_the_least": 7, "near_means_within_angstrom": 0.35}, "Cu–Si": {"least_angstrom": 3.03, "mean_angstrom": 3.6, "film_atoms": 7, "film_atoms_near_the_least": 3, "near_means_within_angstrom": 0.35}}, "in_the_top_angstrom_of_a_cell_of_the_bare_face": "3 V and 1 Si", "area_angstrom2": 37.7, "film_principal_strains": [-0.0089, -0.0089], "angle_as_laid_between_film_shortest_in_plane_bond_and_face_shortest_repeat_degrees": 19.1, "k_mesh": [5, 5, 1], "crystals": ["V₃Si is indexed in Pm-3n, with a = 4.668 Å, as DFT relaxed it. It started from the Crystallography Open Database's entry 2300555, which PET-MAD relaxed first."], "structure_relaxed_by_PET_MAD": {"cell_angstrom": [[-3.301, 5.718, 0.0], [-6.602, 0.0, 0.0], [0.0, 0.0, 28.958]], "elements": ["V", "V", "V", "Si", "V", "V", "V", "Si", "V", "V", "V", "Si", "V", "V", "V", "Si", "V", "V", "V", "Si", "V", "V", "V", "Si", "V", "V", "V", "Si", "V", "V", "V", "Si", "Cu", "Cu", "Cu", "Cu", "Cu", "Cu", "Cu", "Cu", "Cu", "Cu", "Cu", "Cu", "Cu", "Cu", "Cu", "Cu", "Cu", "Cu", "Cu", "Cu", "Cu", "Cu", "Cu", "Cu", "Cu", "Cu", "Cu", "Cu"], "positions_angstrom": [[-5.972, 2.363, 15.228], [-8.16, 3.997, 15.234], [-5.653, 5.073, 15.233], [-9.896, 5.717, 14.704], [-4.175, 3.294, 14.188], [-1.653, 1.975, 14.186], [-4.057, 0.449, 14.184], [-6.598, 3.812, 13.292], [-2.504, 4.261, 12.75], [-1.653, 0.042, 12.752], [-5.735, 1.413, 12.749], [-3.299, 1.905, 12.094], [-7.425, 5.265, 11.369], [-4.93, 3.799, 11.367], [-7.446, 2.371, 11.37], [-0.001, -0.0, 10.715], [-2.476, 0.476, 10.025], [-4.952, 1.906, 10.025], [-2.476, 3.335, 10.025], [-6.602, 3.812, 9.377], [-7.45, 1.474, 8.697], [-8.204, 5.715, 8.696], [-4.154, 4.247, 8.696], [-3.301, 1.906, 8.047], [-5.696, 2.384, 7.311], [-8.293, 3.741, 7.311], [-5.819, 5.311, 7.31], [-0.0, 0.0, 6.842], [-4.016, 3.434, 6.089], [-1.621, 1.762, 6.089], [-4.267, 0.524, 6.088], [-6.603, 3.812, 5.5], [-13.197, 7.611, 16.347], [-15.08, 9.227, 17.287], [-13.662, 5.175, 17.288], [-10.864, 8.426, 17.283], [-15.488, 6.72, 17.25], [-9.529, 4.313, 17.258], [-11.296, 6.074, 17.273], [-12.282, 8.681, 19.302], [-10.862, 4.623, 19.349], [-12.735, 6.264, 19.313], [-16.508, 9.511, 19.36], [-14.601, 7.865, 19.302], [-15.097, 5.407, 19.344], [-10.355, 7.068, 19.349], [-8.017, 4.065, 21.402], [-9.903, 5.699, 21.402], [-11.79, 7.332, 21.402], [-12.261, 4.882, 21.402], [-13.676, 8.966, 21.402], [-14.147, 6.515, 21.402], [-16.034, 8.149, 21.402], [-13.204, 7.604, 23.458], [-15.091, 9.238, 23.458], [-13.676, 5.154, 23.458], [-10.846, 8.421, 23.458], [-15.562, 6.788, 23.458], [-9.432, 4.337, 23.458], [-11.318, 5.971, 23.458]]}, "structure_relaxed_by_DFT": {"cell_angstrom": [[-3.301, 5.718, 0.0], [-6.602, 0.0, 0.0], [0.0, 0.0, 28.958]], "elements": ["V", "V", "V", "Si", "V", "V", "V", "Si", "V", "V", "V", "Si", "V", "V", "V", "Si", "V", "V", "V", "Si", "V", "V", "V", "Si", "V", "V", "V", "Si", "V", "V", "V", "Si", "Cu", "Cu", "Cu", "Cu", "Cu", "Cu", "Cu", "Cu", "Cu", "Cu", "Cu", "Cu", "Cu", "Cu", "Cu", "Cu", "Cu", "Cu", "Cu", "Cu", "Cu", "Cu", "Cu", "Cu", "Cu", "Cu", "Cu", "Cu"], "positions_angstrom": [[-6.03, 2.365, 15.259], [-8.138, 4.036, 15.261], [-5.637, 5.026, 15.261], [-9.903, 5.715, 14.609], [-4.178, 3.299, 14.15], [-1.654, 1.966, 14.149], [-4.072, 0.446, 14.148], [-6.602, 3.81, 13.292], [-2.482, 4.252, 12.717], [-1.677, 0.022, 12.717], [-5.744, 1.44, 12.717], [-3.301, 1.905, 12.057], [-7.437, 5.27, 11.384], [-4.922, 3.805, 11.384], [-7.448, 2.359, 11.384], [-0.0, -0.0, 10.703], [-2.476, 0.476, 10.025], [-4.952, 1.906, 10.025], [-2.476, 3.335, 10.025], [-6.602, 3.812, 9.377], [-7.45, 1.474, 8.697], [-8.204, 5.715, 8.696], [-4.154, 4.247, 8.696], [-3.301, 1.906, 8.047], [-5.696, 2.384, 7.311], [-8.293, 3.741, 7.311], [-5.819, 5.311, 7.31], [-0.0, 0.0, 6.842], [-4.016, 3.434, 6.089], [-1.621, 1.762, 6.089], [-4.267, 0.524, 6.088], [-6.603, 3.812, 5.5], [-13.205, 7.614, 16.324], [-15.084, 9.218, 17.315], [-13.655, 5.182, 17.318], [-10.875, 8.435, 17.313], [-15.485, 6.72, 17.277], [-9.535, 4.311, 17.284], [-11.296, 6.082, 17.287], [-12.285, 8.689, 19.323], [-10.866, 4.63, 19.363], [-12.728, 6.272, 19.326], [-16.506, 9.514, 19.372], [-14.6, 7.864, 19.321], [-15.096, 5.406, 19.361], [-10.35, 7.073, 19.362], [-8.017, 4.068, 21.409], [-9.903, 5.702, 21.409], [-11.789, 7.336, 21.409], [-12.261, 4.885, 21.409], [-13.676, 8.969, 21.409], [-14.147, 6.519, 21.409], [-16.034, 8.152, 21.409], [-13.204, 7.608, 23.465], [-15.09, 9.242, 23.465], [-13.676, 5.158, 23.465], [-10.846, 8.425, 23.465], [-15.562, 6.791, 23.465], [-9.431, 4.341, 23.465], [-11.318, 5.974, 23.465]]}, "notes_on_the_results": {"warnings": ["The first layer has been pulled out of shape. For 1 of its 7 Cu, the nearest atom of the film's other layers is 3.32 Å away, against 2.51 Å as it was laid. Parting the film just behind that layer wasn't calculated."]}, "run_times": ["search of a film's placings with PET-MAD (60 atoms): 63 s on 16 vCPUs (AMD EPYC).", "r²SCAN+rVV10 relaxation of a slab, 5 runs (28 to 60 atoms): 50 to 218 s each on 16 vCPUs (AMD EPYC, Intel Xeon)."]}